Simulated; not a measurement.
{"formula": "MoMnGaC", "space_group": "P-6m2", "property": "plasma frequency and Fermi velocity", "method": {"name": "r²SCAN", "program": "The DFT code and BoltzTraP2 26.3.1", "known_error": "In our tests on 28 metals, its plasma frequencies missed the measured ones by 13% in the median and were mostly too high, most of all in the magnets Fe and FeSn, at 1.7 and 2.6 times the measured."}, "notes": ["BoltzTraP2 interpolated the bands from 1672 irreducible k-points. The sums over the Fermi surface are at 300 K, without spin–orbit coupling. The plasma frequency is Drude's, unscreened. All electrons are taken to have one mean free path λ, which isn't calculated. Correlations that make electrons heavier are left out.", "These are the figures of the magnetic order that is given, and can change much with that order.", "The remaining notes are on the crystal's structure and ground state.", "r²SCAN can give a metal moments that are too large, or that the real one lacks, and can choose the wrong order."], "structure": {"cell": {"a": 2.981, "c": 12.835}, "sites": [["Mo", "2g", 0, 0, 0.3323], ["Mn", "2h", "1/3", "2/3", 0.1577], ["Ga", "1a", 0, 0, 0], ["Ga", "1d", "1/3", "2/3", 0.5], ["C", "2i", "2/3", "1/3", 0.2366]], "relaxed_in": "r²SCAN", "starting_structure": "a calculated one from the Open Quantum Materials Database"}, "values": {"plasma_frequency_eV": 2.84, "rms_fermi_velocity_1e5_m_per_s": 2.63, "resistivity_times_mean_free_path_1e-16_ohm_m2": 18.6, "lowest_plasma_frequency_eV": 2.31, "highest_plasma_frequency_eV": 3.08, "resistivity_times_mean_free_path_along_best_axis_1e-16_ohm_m2": 16.6, "resistivity_times_mean_free_path_along_worst_axis_1e-16_ohm_m2": 24.7}, "ground_state": {"method": "r²SCAN", "program": "dft", "energy_above_hull_meV_per_atom": 65, "magnetic_order": "antiferromagnetic"}, "notes_on_the_results": {"notes": ["The plasma frequency is 3.08 eV in the ab plane and 2.31 along c, with a root mean square of 2.84. On their own k-mesh, these sums have 0.55 states per eV and atom at the Fermi level.", "The resistivity times λ is 16.6 × 10⁻¹⁶ Ω m² in the ab plane and 24.7 along c, with a harmonic mean of 18.6."]}, "run_times": {"this_property": ["r²SCAN single point with band energies, 8 runs (8 atoms, 1,156 k-points, spin-polarised): from 17 s (bands at 111 k-points) to 38 s (bands at 836 k-points) on 16 vCPUs (AMD EPYC), summing to 3.7 min.", "BoltzTraP2, band interpolation and Boltzmann transport, 4 runs (8 atoms, 10 bands): from 6 s (111 irreducible k-points) to 22 s (1,672 irreducible k-points) on 4 vCPUs (AMD EPYC), summing to 44 s.", "Together these used 62 vCPU-minutes."]}}